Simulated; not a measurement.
{"formula": "Nb4RuPt3", "space_group": "Pmmm", "property": "optical response and colour of a metal", "method": {"name": "r²SCAN", "program": "dft", "known_error": "In our tests on 21 metals, its reflectance near 633 nm missed the measured one by 4 percentage points in the median, but by 19 to 28 in copper, TiN and AuAl₂, and in an earlier test by 38 in VN."}, "notes": ["The spectrum is that of independent particles, without local fields or spin–orbit coupling. The free electrons' damping isn't calculated, but taken as 0.1 eV. The transitions between bands are smeared by 0.1 eV, and their lifetimes, which would smooth peaks and dips, are left out.", "A reflectance is a flat surface's at normal incidence, and the colour is that of its mirror reflection in daylight. They and ε are means over polarisations. The film is free-standing and has that mean ε, and the sunlight is AM1.5G. The sphere is far smaller than the wavelength, and a value for a range is a mean over photon energy.", "The lowest plasmon is taken as the first energy at which ε₁ rises through zero with an ε₂ under 2, or under 5 if that zero is sharp. The strongest peak of energy loss can lie far higher. Over 8 eV ε₁ often grazes zero, so the plasmon can be many eV wide, and another zero could have counted. Its energy hasn't been tested against measurement."], "structure": {"cell": {"a": 4.012, "b": 4.001, "c": 7.988}, "sites": [["Nb", "1a", 0, 0, 0], ["Nb", "1c", 0, 0, 0.5], ["Nb", "2s", 0.5, 0, 0.2445], ["Ru", "1f", 0.5, 0.5, 0], ["Pt", "1h", 0.5, 0.5, 0.5], ["Pt", "2r", 0, 0.5, 0.2524]], "relaxed_in": "r²SCAN", "starting_structure": "a calculated one from the Alexandria database"}, "values": {"unscreened_plasma_energy_of_free_electrons_eV": 6.45, "least_unscreened_plasma_energy_over_polarisations_eV": 5.89, "polarisation_of_plasmon_and_onset": "along b", "lowest_plasmon_eV": 13.04, "interband_onset_eV": null, "reflectance_percent": {"450 nm": 60, "550 nm": 60, "633 nm": 58, "650 nm": 58}, "permittivity_at_633_nm": {"ε1": 0.8, "ε2": 30}, "interband_ε2": {"0.5 eV": 44, "0.75 eV": 30, "1 eV": 28, "1.25 eV": 28, "1.5 eV": 29, "2 eV": 30, "3 eV": 20, "5 eV": 14}, "colour_CIELAB": {"L*": 82, "a*": -2, "b*": 0, "C*": 2}, "sunlight_absorbed_by_an_opaque_piece_percent": 35, "daylight_through_a_10_nm_film_percent": 14, "width_of_hyperbolic_range_eV": 0.0, "absorption_of_a_small_sphere_in_water_um2_per_um3": {"400 to 700 nm": 10, "700 to 1350 nm": 4.7}, "mean_interband_ε2_from_800_to_2500_nm": 30}, "ground_state": {"method": "r²SCAN", "program": "dft", "energy_above_hull_meV_per_atom": 13, "magnetic_order": "none"}, "notes_on_the_results": {"notes": ["The free electrons' plasma energy is 6.45 eV (6.7 along a, 6.8 along b and 5.9 along c). The plasmon is given for light polarised along b, where the crystal conducts best. That polarisation's ε₁ first rises through zero at 1.74 eV, but with an ε₂ of 17 that is too damped to count as a plasmon. The lowest zero that is sharp, or has little loss, is the plasmon at 13.04 eV.", "For light polarised along b, the ε₂ of the transitions between bands is already over 1 at 0.3 eV, the lowest energy that is looked at, so no onset is given. A clear window, in which it stays under 1 just above the plasmon, is looked for only where the plasmon lies under 5 eV.", "At 633 nm, by axis, ε is 0.35 + 35i along a, 4.1 + 18i along b and −2.1 + 37i along c. Depending on the polarisation, it reflects 62% along a, 48% along b and 64% along c, a contrast of 16 points.", "The absorption of a small sphere of it in water has no strong, clear peak between 0.5 and 5 eV, but rises to 40 μm² per μm³ by 5 eV. The sphere's plasmon needs ε₁ near −3.5 and a small ε₂.", "From 1.24 eV to 4.83 eV, ε₁ is negative for one polarisation and positive for another. But to count as hyperbolic it has to be larger in size than ε₂ in both, and no such range is 0.05 eV wide. Within that stretch it comes nearest at 4.24 eV, where ε is −4.6 + 14i along a, 3.3 + 14i along b and −5.3 + 14i along c."]}, "run_times": {"this_property": ["r²SCAN single point with independent-particle optics (8 atoms, 448 k-points, 224-point k-mesh for the optics, 143 bands, k·p interpolation between the k-points): 1.7 min on 4 vCPUs (AMD EPYC)."]}}